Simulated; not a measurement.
{"formula": "Tm2CrS4", "space_group": "Pca2_1", "property": "electric field gradients and quadrupole couplings", "method": {"name": "r²SCAN", "program": "our DFT code", "known_error": "In our tests on 74 crystals, none a known magnet or with a U, 83 quadrupole couplings lay typically 10% from the measured ones, but small ones can be far off, and in four salts with nearly degenerate d orbitals Fe's Mössbauer splittings were mostly 1.6 to 3 times too large."}, "notes": ["The gradients are for atoms at rest. Vzz is the tensor's principal value of largest size. A coupling is the size of eQVzz/h, for the isotope's tabulated quadrupole moment Q (Stone, IAEA, INDC(NDS)-0833, 2021). A site's number counts its element's sites in the structure's order.", "The gradients are those of the magnetic state, whose order, uneven filling of the orbitals or slight distortion can give a site a gradient or an asymmetry that the structure's symmetry forbids. Where it makes a site's atoms differ, the largest is given. An NQR line leaves out the hyperfine field of that order, which would split it.", "Any hyperfine field from the 4f moments of Tm is left out.", "The remaining notes are on the crystal's structure and ground state.", "Tm is calculated as trivalent, with its 4f electrons held in the core, so their moment and levels are left out. Its PAW file is pslibrary's, regenerated with an added f projector that was set by agreement with VASP.", "Tm's empty 4f level may really lie below the conduction band, and narrow the gap.", "r²SCAN can choose the wrong magnetic order, or give one to a crystal that really has none.", "r²SCAN puts the magnetic metals Cr, Fe and Co too low in energy beside many of their compounds, so this crystal's energy above the hull may be too high."], "caution": "Some of these results are doubtful; see the notes after them.", "values": {"sites": {"Tm1": {"Vzz_1e21_V_per_m2": null}, "Tm2": {"Vzz_1e21_V_per_m2": null}, "Tm3": {"Vzz_1e21_V_per_m2": null}, "Tm4": {"Vzz_1e21_V_per_m2": null}, "Cr1": {"Vzz_1e21_V_per_m2": 2.11, "asymmetry": 0.71, "isotope": "53Cr", "quadrupole_coupling_size_MHz": 7.65, "highest_NQR_line_MHz": 4.13}, "Cr2": {"Vzz_1e21_V_per_m2": 2.03, "asymmetry": 0.82, "isotope": "53Cr", "quadrupole_coupling_size_MHz": 7.37, "highest_NQR_line_MHz": 4.07}, "S1": {"Vzz_1e21_V_per_m2": -4.38, "asymmetry": 0.71, "Vzz_axis": "towards a neighbouring Tm", "isotope": "33S", "quadrupole_coupling_size_MHz": 7.35, "highest_NQR_line_MHz": 3.97}, "S2": {"Vzz_1e21_V_per_m2": 1.73, "asymmetry": 0.89, "Vzz_axis": "at 76° to its shortest bond (to Cr)", "isotope": "33S", "quadrupole_coupling_size_MHz": 2.9, "highest_NQR_line_MHz": 1.63}, "S3": {"Vzz_1e21_V_per_m2": -3.5, "asymmetry": 0.87, "Vzz_axis": "towards a neighbouring Tm", "isotope": "33S", "quadrupole_coupling_size_MHz": 5.88, "highest_NQR_line_MHz": 3.29}, "S4": {"Vzz_1e21_V_per_m2": -1.88, "asymmetry": 0.71, "Vzz_axis": "at 73° to its shortest bond (to Cr)", "isotope": "33S", "quadrupole_coupling_size_MHz": 3.15, "highest_NQR_line_MHz": 1.7}, "S5": {"Vzz_1e21_V_per_m2": 1.96, "asymmetry": 0.87, "Vzz_axis": "at 18° to its shortest bond (to Cr)", "isotope": "33S", "quadrupole_coupling_size_MHz": 3.29, "highest_NQR_line_MHz": 1.84}, "S6": {"Vzz_1e21_V_per_m2": 3.59, "asymmetry": 0.15, "Vzz_axis": "at 16° to its shortest bond (to Cr)", "isotope": "33S", "quadrupole_coupling_size_MHz": 6.03, "highest_NQR_line_MHz": 3.03}, "S7": {"Vzz_1e21_V_per_m2": 5.02, "asymmetry": 0.26, "Vzz_axis": "towards a neighbouring Cr", "isotope": "33S", "quadrupole_coupling_size_MHz": 8.42, "highest_NQR_line_MHz": 4.26}, "S8": {"Vzz_1e21_V_per_m2": 4.69, "asymmetry": 0.3, "Vzz_axis": "towards a neighbouring Cr", "isotope": "33S", "quadrupole_coupling_size_MHz": 7.87, "highest_NQR_line_MHz": 3.99}}}, "structure": {"cell": {"a": 12.441, "b": 7.416, "c": 12.443}, "sites": [["Tm", "4a", 0.1075, 0.1137, 0], ["Tm", "4a", 0.1287, 0.6151, 0.361], ["Tm", "4a", 0.1347, 0.3655, 0.6934], ["Tm", "4a", 0.1341, 0.8654, 0.6967], ["Cr", "4a", 0.1098, 0.6155, 0.9935], ["Cr", "4a", 0.1272, 0.1171, 0.3635], ["S", "4a", 0.009, 0.1174, 0.8083], ["S", "4a", 0.0259, 0.6177, 0.817], ["S", "4a", 0.0294, 0.6161, 0.5552], ["S", "4a", 0.0505, 0.1174, 0.5479], ["S", "4a", 0.2099, 0.1145, 0.1866], ["S", "4a", 0.2119, 0.6162, 0.1646], ["S", "4a", 0.2256, 0.8557, 0.9143], ["S", "4a", 0.2382, 0.3521, 0.9085]], "relaxed_in": "r²SCAN", "starting_structure": "a calculated one from the Materials Project"}, "ground_state": {"method": "r²SCAN", "program": "our DFT code", "energy_above_hull_meV_per_atom": 25, "magnetic_order_without_4f_moments": "antiferromagnetic"}, "notes_on_the_results": {"notes": ["In 10²¹ V/m², Vzz comes out as −4.35 (asymmetry 0.80) at Tm1, −3.94 (asymmetry 0.82) at Tm2, +13.1 (asymmetry 0.90) at Tm3 and +12.4 (asymmetry 0.95) at Tm4. That isn't given as a value, since the 4f electrons are frozen as a round shell, which leaves out their own gradient.", "By Löwdin's projections, S1's p orbital along the axis of Vzz holds 1.65 electrons, and the two across it 1.58 each on average; S7's p orbital along the axis of Vzz holds 1.55 electrons, and the two across it 1.63 each on average; S8's p orbital along the axis of Vzz holds 1.56 electrons, and the two across it 1.63 each on average. These counts move charge from anions to cations, so they compare only between sites with like neighbours, and to about 0.03 electron. In our tests an imbalance of under 0.2 electron followed the gradient poorly.", "Where the asymmetry is near 1, Vzz's sign and axis say little.", "The remaining notes are on the crystal's structure and ground state.", "Calculated moments can open a gap as narrow as this crystal's in one that is really a metal, as r²SCAN's do in TaSe₂, though a real gap may also be wider."]}, "run_times": {"this_property": ["Our DFT code, r²SCAN single point with electric field gradients (56 atoms, 45 k-points, spin-polarised): 3.8 min on 16 vCPUs (AMD EPYC).", "Our DFT code, r²SCAN single point (56 atoms, 45 k-points, spin-polarised): 6.1 min on 16 vCPUs (AMD EPYC).", "Together these used 2.6 vCPU-hours."]}}